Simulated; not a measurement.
{"formula": "Ba2Sn4Bi5", "space_group": "C2/m", "property": "orbital make-up of the electronic states", "method": {"name": "r²SCAN+rVV10, with Löwdin's projections of the states", "program": "our DFT code", "known_error": "In our tests on 61 crystals, our DFT code and VASP agreed within 0.05 eV on a centre and 1 point on a share nine times in ten, but another choice of orbitals often changes a share by 10 to 60% of itself, and typically moves a centre by 0.1 eV, or by 0.3 for an early metal's d and 0.7 for a metal's p."}, "notes": ["Our DFT code projects the states on free atoms' orbitals, made orthogonal by Löwdin's method, and our own script averages over energy, so counts and shares are approximate.", "A shell's centre is the mean energy of the middle 80% of its filled states, over all its element's atoms, and its marks are the means around their 10% and 90% points. Its count includes its share of the bonds, so a formally empty shell has one too.", "Energies are from the Fermi level, and states are counted down to −17 eV. A shell may have gaps between its marks, so its centre is a mean and needn't be a level. Weight in a distant band can pull a mark far out, and the centre too.", "Densities of states are of both spins, and are converged to about 5%, except beside narrow peaks and in dips. Those at the Fermi level are averaged over about 0.1 eV, so beside a steep edge they take in its tail.", "The rest of the states lies in shells that aren't named, such as most elements' outer s, or in no orbital, as between the atoms. Most metals' empty p shells aren't projected on, so their neighbours' counts and shares take in part of that weight.", "The empty d shell of Ba is projected on for the shares, and not for the counts.", "The d shell of Ba is wide enough to take in part of the neighbours' states, so its weight at the Fermi level can be too high.", "These states are calculated without spin–orbit coupling, which would split Ba 5p, Bi 6p and Sn 5p."], "values": {"filled_shells": {"Ba 5p": {"electrons_per_atom": 6.0, "centre_eV": -14.22, "lower_mark_eV": -14.3, "upper_mark_eV": -13.9}, "Sn 5s": {"electrons_per_atom": 1.7, "centre_eV": -6.9, "lower_mark_eV": -9.5, "upper_mark_eV": -2.6}, "Sn 5p": {"electrons_per_atom": 2.7, "centre_eV": -2.61, "lower_mark_eV": null, "upper_mark_eV": -0.5}, "Bi 6s": {"electrons_per_atom": 1.9, "centre_eV": -10.85, "lower_mark_eV": -12.4, "upper_mark_eV": -5.9}, "Bi 6p": {"electrons_per_atom": 3.3, "centre_eV": -2.6, "lower_mark_eV": -6.5, "upper_mark_eV": -0.7}}, "states_at_the_fermi_level_per_eV_per_atom": 0.48, "mean_states_per_eV_per_atom_in_ranges_from_the_fermi_level": {"−1.5 to 0 eV": 0.54, "−0.3 to 0 eV": 0.5, "0 to 0.3 eV": 0.45, "0 to 1.5 eV": 0.49}, "shares_at_the_fermi_level_percent": {"Bi 6p": 42, "Sn 5p": 34, "Ba 5d": 12, "Bi 6s": 4, "Sn 5s": 4, "the rest": 4}, "states_at_the_fermi_level_per_eV_per_atom_of_its_element": {"Ba 5d": 0.32, "Sn 5s": 0.053, "Sn 5p": 0.46, "Bi 6s": 0.045, "Bi 6p": 0.44}}, "structure": {"cell": {"a": 13.03, "b": 6.93, "c": 10.324, "beta": 125.21}, "sites": [["Ba", "4i", 0.2389, 0, 0.7414], ["Sn", "4i", 0.286, 0, 0.1209], ["Sn", "4i", 0.2854, 0, 0.4017], ["Bi", "2a", 0, 0, 0], ["Bi", "8j", 0.0361, 0.2391, 0.3064]], "relaxed_in": "r²SCAN+rVV10", "starting_structure": "a calculated one from the Alexandria database"}, "ground_state": {"method": "r²SCAN+rVV10", "program": "our DFT code", "energy_above_hull_meV_per_atom": 134, "magnetic_order": "none"}, "notes_on_the_results": {"notes": ["Part of Sn 5p lies far down, among the s bands, which pull its lower mark down to −8.4 eV, so that isn't given as a value.", "Within 1.5 eV of the Fermi level the density of states, per eV and atom and averaged over about 0.1 eV, is highest (0.67) at −1.35 eV. Within 1.5 eV of the Fermi level it is lowest (0.45) at +0.15 eV."]}, "run_times": {"this_property": ["Our DFT code, r²SCAN+rVV10 single point with density of states, 2 runs (11 atoms, 6×6×6 k-mesh, 12×12×12 k-mesh for the density of states): 85 s to 2.0 min each on 16 vCPUs (AMD EPYC).", "Of these, the runs added for the analysis of the shells (methods run: r²SCAN+rVV10) used 32 vCPU-minutes.", "Of these, the runs added for the analysis of the Fermi level (methods run: r²SCAN+rVV10) used 23 vCPU-minutes.", "A calculation may also rest on runs that weren't added for it."]}}